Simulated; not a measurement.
{"formula": "Ba2IrPdIn4", "space_group": "Amm2", "property": "plasma frequency and Fermi velocity", "method": {"name": "r²SCAN", "program": "The DFT code and BoltzTraP2 26.3.1", "known_error": "In our tests on 28 metals, its plasma frequencies missed the measured ones by 13% in the median and were mostly too high, most of all in the magnets Fe and FeSn, at 1.7 and 2.6 times the measured."}, "notes": ["BoltzTraP2 interpolated the bands from 1145 irreducible k-points. The sums over the Fermi surface are at 300 K, without spin–orbit coupling. The plasma frequency is Drude's, unscreened. All electrons are taken to have one mean free path λ, which isn't calculated. Correlations that make electrons heavier are left out."], "structure": {"cell": {"a": 8.05, "b": 4.556, "c": 11.653}, "sites": [["Ba", "2a", 0, 0, 0], ["Ba", "2b", 0.5, 0, 0.0989], ["Ir", "2a", 0, 0, 0.2674], ["Pd", "2b", 0.5, 0, 0.8283], ["In", "4c", 0.1899, 0, 0.718], ["In", "4c", 0.3033, 0, 0.3824]], "relaxed_in": "r²SCAN", "starting_structure": "a calculated one from the Open Quantum Materials Database"}, "values": {"plasma_frequency_eV": 3.47, "rms_fermi_velocity_1e5_m_per_s": 5.18, "resistivity_times_mean_free_path_1e-16_ohm_m2": 22.2, "lowest_plasma_frequency_eV": 3.24, "highest_plasma_frequency_eV": 3.76, "resistivity_times_mean_free_path_along_best_axis_1e-16_ohm_m2": 19.5, "resistivity_times_mean_free_path_along_worst_axis_1e-16_ohm_m2": 24.5}, "ground_state": {"method": "r²SCAN", "program": "dft", "energy_above_hull_meV_per_atom": 0, "magnetic_order": "none"}, "notes_on_the_results": {"notes": ["The plasma frequency is 3.76 eV along b, 3.40 along a and 3.24 along c, with a root mean square of 3.47. On their own k-mesh, these sums have 0.46 states per eV and atom at the Fermi level.", "The resistivity times λ is 19.5 × 10⁻¹⁶ Ω m² along b, 23.3 along a and 24.5 along c, with a harmonic mean of 22.2."]}, "run_times": {"this_property": ["r²SCAN single point with band energies (8 atoms, 240 k-points, bands at 70 k-points): 43 s on 4 vCPUs (AMD EPYC).", "r²SCAN single point with band energies, 6 runs (8 atoms, 240 k-points): from 22 s (bands at 172 k-points) to 52 s (bands at 1,145 k-points) on 16 vCPUs (AMD EPYC), summing to 3.1 min.", "BoltzTraP2, band interpolation and Boltzmann transport, 4 runs (8 atoms, 5 bands): from 5 s (70 irreducible k-points) to 23 s (1,145 irreducible k-points) on 4 vCPUs (Intel Xeon), summing to 46 s.", "Together these used 56 vCPU-minutes."]}}